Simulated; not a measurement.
{"formula": "MnPd8Te2", "space_group": "C2/m", "property": "magnetic ground state among collinear orders", "method": {"name": "r²SCAN", "program": "dft", "known_error": "On metals of V to Ni other than oxides and halides in our tests, it told rightly whether a magnet has a net moment or is an antiferromagnet in 82 of 96, made strong magnets' net moments 14% too large on average, and gave moments to 13 of 22 that have no magnetic order. Its competing phases and elements may have used any of our builds. Put on one zero, their energies agreed within 0.13 meV per atom in nine of ten, but about one magnetic run in fifty ended in another state."}, "notes": ["The moments are spins alone, and a site's is that within a sphere whose radius is about 0.4 of its atom's shortest bond.", "A label such as Pd1 counts that element's sites, in the structure's order.", "The values with spin–orbit coupling rest on a further run, with no atom moved and the spins started along c. All the others leave it out.", "Plain r²SCAN's moments in the antiferromagnetic metals that we tested were about right where the measured ones are large, but 1 to 2 μB too high where those are about 2 μB or less. Plain r²SCAN also gives moments, small or large, to many metals that have no magnetic order."], "caution": "Some of these results are doubtful; see the notes after them.", "structure": {"cell": {"a": 15.322, "b": 4.067, "c": 6.295, "beta": 109.48}, "sites": [["Mn", "2a", 0, 0, 0], ["Pd", "4i", 0.084, 0, 0.4544], ["Pd", "4i", 0.1747, 0, 0.9396], ["Pd", "4i", 0.3645, 0, 0.7991], ["Pd", "4i", 0.4639, 0, 0.2539], ["Te", "4i", 0.3084, 0, 0.338]], "relaxed_in": "r²SCAN", "starting_structure": "a calculated one from the Alexandria database"}, "values": {"magnetic_order": "antiferromagnetic", "kind_of_order_is_decided_in_this_method": true, "net_moment_μB_per_formula_unit": 0.0, "site_moments_μB": {"Mn": [4.26, -4.26], "Pd1": [0.04, -0.04], "Pd2": [0.05, -0.05], "Pd3": [0.07, -0.07], "Pd4": [0.06, -0.06]}, "with_spin_orbit": {"sizes_of_spin_moments_μB": {"Mn": 4.26}}, "without_it_on_the_same_k_points": {"sizes_of_spin_moments_μB": {"Mn": 4.26}}, "list_of_orders": [{"order": "the ground state's order (spins opposed in none of the Mn–Mn pairs at 4.07 Å, all at 6.29 Å and none at 7.93 Å)", "energy_meV_per_magnetic_atom": -9.6}, {"order": "spins opposed in none of the Mn–Mn pairs at 4.07 Å, all at 6.29 Å and all at 7.93 Å", "energy_meV_per_magnetic_atom": -4.8}, {"order": "parallel spins", "energy_meV_per_magnetic_atom": 0}, {"order": "spins opposed in all of the Mn–Mn pairs at 4.07 Å, all at 6.29 Å and half at 7.93 Å", "energy_meV_per_magnetic_atom": 0.5}]}, "ground_state": {"method": "r²SCAN", "program": "dft", "energy_above_hull_meV_per_atom": 21}, "notes_on_the_results": {"notes": ["By their coarse meshes of k-points, the list's energies can be several meV off.", "Spins are parallel out to 4.07 Å, and opposed in all of the Mn–Mn pairs at 6.29 Å and in all at 7.49 Å. The spins form alternating (001) layers, 5.9 Å apart.", "This is the lowest state found from six collinear starts. The list's distances and energies, per Mn, are from rougher runs with fewer k-points, on the structure relaxed from parallel spins. With the full k-points, and relaxed only where that promised a gain, this state lies 6.4 meV per Mn below parallel spins. Relaxing this order promised next to no gain, so its structure is the one to which the parallel start relaxed. The list leaves out further states, from +4.7 up."]}}